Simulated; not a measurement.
{"material": "amorphous SiO₂/largely crystalline HfO₂ with an oxide layer of 50% Ca and 50% V", "family": "dipole layers between amorphous silica and largely crystalline hafnia", "design": {"dopant": "V", "codopant": "Ca", "share": 50}, "added_cations_1e14_per_cm2": {"Ca": 3.63, "V": 3.63}, "method": "Learned potentials made this structure. NEP89 quenched the two films, and PET-MAD relaxed them, and then, with every mass set to 25 u, melted the middle of the stack at 5000 K, held it at 3200 K for 4.5 ps, cooled it to 1400 K in 9 ps and then to 100 K, and relaxed it. r²SCAN at 500 eV (PAW, Γ point, dipole correction) then relaxed it for up to 12 steps, towards 0.12 eV/Å. Atoms tagged 0 stayed where the potentials put them, and those tagged 2 moved as one body. The undoped stacks' and crystalline oxides' values were calculated beforehand in the DFT code, with the same PAW files. A threshold shift is the vacuum step of a blank, which is the same stack with a layer of HfO₂, less this stack's.", "check_against_measurements": "This method missed its check: for six elements, differences between mean shifts were 0.32 V off, where 0.25 was allowed and predicting no change gives 0.44. That supports a large change's direction, and not its size. The other quantities are unchecked. No measured shift was compared for Ca. No measured shift was compared for V.", "limits": "There is no silicon channel, gate metal or fixed charge, and the layer was put at the interface by hand. The potentials have no explicit long-range electrostatics. PET-MAD's energies favour large dipoles more than r²SCAN's do, so it probably exaggerates differences between layers. The slab's free faces can set its gap. The melt's height is fixed by an assumed volume for each oxide, which the added thickness mostly repeats.", "note": "This is one small glass. Its step scatters from glass to glass by 0.6 to 1.2 V, depending on the layer, so only the mean of many is a prediction. A state's shares are as the DFT code divides it among the atoms, and another division would give other shares.", "zero_of_the_shifts": "The blank only adds HfO₂ to HfO₂, which should shift nothing, yet its vacuum step lies 0.26 ± 0.05 V from that of the stack with no layer, for an unknown cause. So the zero of these shifts is unsure by about that much, and those from the blank were mostly more negative than the measured ones.", "threshold_shift_of_all_cells_V": {"mean": -0.454, "standard_error": 0.074, "cells": 126, "mean_from_the_stack_with_no_layer": -0.197}, "r2SCAN": {"vacuum_step_hafnia_less_silica_eV": -2.455, "slab_gap_eV": 1.054, "highest_filled_state_shares": {"O": 0.94, "Si": 0.04, "Hf": 0.0, "Ca": 0.02, "V": 0.0}, "lowest_empty_state_shares": {"O": 0.26, "Si": 0.02, "Hf": 0.0, "Ca": 0.0, "V": 0.71}, "threshold_shift_V": 0.069, "largest_force_left_eV_per_angstrom": 0.268, "dopants": {"Ca": {"effective_coordination_number": 4.17, "oxygen_bond_angstrom": 2.312, "share_of_its_oxygens_on_Si": 0.53, "share_of_its_oxygens_on_Hf": 0.35}, "V": {"effective_coordination_number": 3.72, "oxygen_bond_angstrom": 1.707, "share_of_its_oxygens_on_Si": 0.27, "share_of_its_oxygens_on_Hf": 0.4}}, "Si_O_Si_bridges": 42, "oxygens_on_one_Si": 12, "O_O_bonds": 0}, "structure_from_the_learned_potentials": {"cell_angstrom": [10.5, 10.5, 29.0], "elements": "O Si Si Si O O O Si O O O Si Si O Si O Si Si Si O Si O O Si O O O Si Si O O O O O Si O O Si O O Si O O O O Si O O Si O O O O Si O Si O O O Si Si O O Si O O O O O O O O Hf O O Hf O O O O Hf O O Hf Hf O Hf O O O Hf O Hf O O O O O Hf O Hf O O O Hf O O Hf O O Hf Hf O O Hf O O O O Hf Hf O O O O Hf O Hf O O Hf O O O Hf O O O Hf O Hf O O Hf O Ca V V O Ca O V O O O Ca O O O O O Ca V O O O", "tags": "1110001111100100011011100101100111000101100000110010101100000111001000012121221112122112221111122121211122121111212222112211112222121122222211211111111111111111111111", "positions_angstrom": [[1.026, 10.202, 10.599], [5.863, 3.296, 10.64], [6.358, 7.449, 9.006], [1.159, 3.825, 5.817], [6.919, 7.622, 5.833], [6.469, 1.469, 6.054], [10.286, 4.186, 9.8], [9.836, 4.205, 11.368], [10.088, 7.413, 13.53], [7.725, 0.349, 11.067], [5.398, 8.485, 9.766], [8.874, 3.632, 6.143], [10.361, 4.846, 8.318], [5.363, 2.266, 11.754], [3.841, 4.795, 5.621], [1.033, 4.197, 7.404], [7.846, 0.888, 6.732], [8.058, 1.23, 9.808], [4.134, 9.442, 9.959], [4.77, 3.497, 5.222], [7.174, 5.886, 11.567], [9.717, 1.228, 9.62], [4.399, 0.76, 13.601], [8.081, 8.376, 6.717], [1.217, 0.791, 8.054], [8.697, 5.307, 11.574], [1.856, 8.238, 7.235], [0.654, 6.548, 12.635], [0.293, 0.097, 9.196], [8.982, 2.022, 6.436], [10.392, 9.069, 8.687], [7.004, 6.502, 10.097], [6.222, 4.56, 11.582], [9.672, 1.679, 19.931], [2.26, 1.358, 6.951], [3.602, 4.779, 7.22], [3.718, 9.927, 8.445], [0.191, 8.868, 14.07], [2.317, 4.683, 5.029], [9.739, 2.826, 12.172], [4.099, 1.314, 12.042], [7.567, 8.204, 8.276], [1.594, 2.268, 5.803], [10.159, 4.002, 5.191], [4.715, 6.122, 5.299], [6.066, 3.047, 6.105], [3.637, 7.118, 15.746], [7.237, 2.697, 9.95], [0.318, 7.854, 7.71], [0.245, 6.421, 8.484], [3.029, 8.578, 10.792], [8.157, 9.908, 6.176], [1.353, 9.318, 12.99], [4.162, 3.597, 8.163], [0.564, 4.98, 12.249], [5.042, 7.127, 16.572], [7.372, 3.883, 5.581], [3.384, 2.216, 7.764], [7.768, 0.681, 8.317], [3.17, 9.232, 7.068], [5.41, 7.195, 6.309], [4.52, 3.73, 9.743], [0.886, 7.438, 11.312], [1.577, 8.927, 11.401], [5.585, 6.609, 7.824], [2.811, 0.039, 6.175], [4.363, 0.202, 10.894], [9.612, 7.793, 6.59], [8.996, 4.578, 7.465], [4.389, 8.449, 6.377], [5.712, 3.369, 7.677], [6.849, 6.648, 12.903], [4.29, 0.039, 23.543], [1.136, 5.747, 16.304], [5.762, 0.04, 22.158], [3.241, 0.052, 19.826], [2.997, 8.797, 23.915], [8.282, 7.039, 21.963], [9.603, 9.971, 14.386], [7.166, 8.84, 20.346], [0.513, 1.533, 18.325], [8.286, 3.54, 21.964], [9.716, 8.767, 20.185], [4.29, 3.54, 23.545], [6.874, 5.293, 22.449], [1.46, 1.956, 16.489], [0.774, 5.403, 18.522], [5.757, 7.041, 22.155], [0.191, 1.789, 23.966], [0.19, 8.791, 23.968], [5.847, 1.619, 18.632], [9.805, 5.337, 20.098], [8.82, 3.583, 19.898], [7.165, 1.815, 20.183], [1.955, 5.261, 20.221], [3.037, 0.041, 21.957], [5.438, 8.789, 23.971], [1.897, 8.781, 20.356], [9.542, 3.54, 23.546], [4.395, 1.761, 20.123], [1.624, 5.294, 22.444], [1.893, 1.887, 20.029], [7.22, 10.416, 18.314], [5.823, 5.72, 16.425], [1.627, 1.792, 22.442], [0.506, 7.043, 22.153], [7.192, 7.083, 18.503], [6.877, 1.79, 22.451], [4.694, 10.495, 18.358], [9.866, 10.255, 18.147], [5.918, 8.815, 18.677], [8.617, 7.017, 19.881], [5.762, 3.541, 22.158], [7.244, 5.208, 20.312], [1.626, 8.792, 22.441], [0.511, 0.042, 22.152], [0.189, 5.291, 23.968], [5.435, 5.291, 23.971], [2.027, 7.169, 18.354], [3.434, 3.558, 19.827], [9.54, 7.041, 23.545], [8.288, 0.034, 21.965], [4.417, 8.749, 20.09], [9.328, 1.839, 16.789], [4.513, 5.354, 20.062], [8.55, 10.471, 19.858], [3.035, 3.542, 21.961], [9.545, 0.038, 23.544], [8.248, 5.293, 23.919], [8.251, 1.792, 23.92], [0.66, 8.724, 18.736], [2.995, 5.296, 23.914], [4.182, 1.841, 16.292], [6.676, 2.066, 16.718], [6.876, 8.79, 22.448], [3.03, 7.05, 21.959], [0.509, 3.543, 22.153], [2.998, 1.793, 23.914], [4.287, 7.042, 23.543], [5.439, 1.79, 23.971], [3.323, 7.042, 19.884], [1.867, 10.397, 18.348], [8.248, 8.79, 23.921], [6.041, 5.315, 18.633], [5.865, 8.501, 16.56], [8.231, 10.24, 16.227], [1.942, 6.871, 15.406], [5.399, 1.493, 14.842], [10.006, 7.046, 18.283], [8.412, 1.025, 12.933], [10.437, 3.566, 18.449], [2.83, 2.94, 16.429], [1.938, 6.471, 13.717], [6.852, 0.602, 14.652], [1.028, 8.384, 15.471], [1.316, 2.942, 13.299], [4.669, 7.021, 18.204], [7.785, 4.009, 18.147], [2.57, 3.945, 17.952], [8.237, 3.87, 15.273], [5.684, 2.968, 14.269], [6.471, 5.075, 14.322], [8.117, 3.012, 16.667], [2.671, 1.972, 12.054], [2.725, 3.777, 15.028], [5.114, 3.508, 18.487]]}, "structure_after_r2SCAN": {"cell_angstrom": [10.5, 10.5, 29.0], "elements": "O Si Si Si O O O Si O O O Si Si O Si O Si Si Si O Si O O Si O O O Si Si O O O O O Si O O Si O O Si O O O O Si O O Si O O O O Si O Si O O O Si Si O O Si O O O O O O O O Hf O O Hf O O O O Hf O O Hf Hf O Hf O O O Hf O Hf O O O O O Hf O Hf O O O Hf O O Hf O O Hf Hf O O Hf O O O O Hf Hf O O O O Hf O Hf O O Hf O O O Hf O O O Hf O Hf O O Hf O Ca V V O Ca O V O O O Ca O O O O O Ca V O O O", "tags": "1110001111100100011011100101100111000101100000110010101100000111001000012121221112122112221111122121211122121111212222112211112222121122222211211111111111111111111111", "positions_angstrom": [[0.985, 10.104, 10.647], [5.764, 3.269, 10.628], [6.409, 7.386, 9.005], [1.159, 3.825, 5.817], [6.919, 7.622, 5.833], [6.469, 1.469, 6.054], [10.345, 4.19, 9.808], [9.994, 4.065, 11.393], [10.654, 7.298, 13.731], [7.656, 0.303, 11.068], [5.472, 8.418, 9.802], [8.874, 3.632, 6.143], [10.361, 4.846, 8.318], [5.085, 2.223, 11.597], [3.841, 4.795, 5.621], [1.033, 4.197, 7.404], [7.846, 0.888, 6.732], [7.982, 1.196, 9.821], [4.156, 9.319, 9.896], [4.77, 3.497, 5.222], [7.233, 5.765, 11.493], [9.686, 1.145, 9.719], [4.988, 0.568, 13.528], [8.081, 8.376, 6.717], [1.217, 0.791, 8.054], [8.657, 4.918, 11.692], [1.856, 8.238, 7.235], [0.979, 6.44, 12.61], [0.299, 0.078, 9.203], [8.982, 2.022, 6.436], [10.392, 9.069, 8.687], [7.149, 6.396, 10.022], [6.152, 4.545, 11.535], [10.635, 1.479, 19.524], [2.26, 1.358, 6.951], [3.602, 4.779, 7.22], [3.718, 9.927, 8.445], [0.967, 8.725, 14.06], [2.317, 4.683, 5.029], [10.09, 2.652, 12.129], [4.144, 1.072, 12.185], [7.567, 8.204, 8.276], [1.594, 2.268, 5.803], [10.159, 4.002, 5.191], [4.715, 6.122, 5.299], [6.066, 3.047, 6.105], [4.528, 6.898, 15.315], [7.148, 2.643, 9.97], [0.318, 7.854, 7.71], [0.245, 6.421, 8.484], [2.956, 8.316, 10.347], [8.157, 9.908, 6.176], [1.952, 9.043, 12.804], [4.162, 3.597, 8.163], [0.658, 4.901, 12.31], [5.956, 6.932, 16.127], [7.372, 3.883, 5.581], [3.384, 2.216, 7.764], [7.768, 0.681, 8.317], [3.17, 9.232, 7.068], [5.41, 7.195, 6.309], [4.468, 3.806, 9.724], [0.867, 7.328, 11.268], [1.69, 8.752, 11.213], [5.585, 6.609, 7.824], [2.811, 0.039, 6.175], [4.211, -0.09, 11.055], [9.612, 7.793, 6.59], [8.996, 4.578, 7.465], [4.389, 8.449, 6.377], [5.712, 3.369, 7.677], [7.097, 6.572, 12.834], [5.268, -0.146, 23.129], [1.981, 5.543, 15.952], [6.74, -0.145, 21.744], [4.17, -0.124, 19.399], [3.975, 8.611, 23.501], [9.26, 6.853, 21.55], [10.453, 9.897, 14.327], [8.122, 8.644, 19.934], [1.425, 1.326, 17.879], [9.263, 3.354, 21.551], [10.676, 8.573, 19.775], [5.268, 3.354, 23.132], [7.852, 5.107, 22.035], [2.307, 1.892, 16.051], [1.7, 5.202, 18.156], [6.735, 6.855, 21.742], [1.169, 1.604, 23.552], [1.168, 8.605, 23.554], [6.773, 1.437, 18.221], [10.752, 5.142, 19.712], [9.766, 3.383, 19.487], [8.124, 1.648, 19.767], [2.914, 5.075, 19.836], [4.014, -0.145, 21.543], [6.416, 8.603, 23.557], [2.846, 8.601, 19.921], [10.52, 3.354, 23.132], [5.357, 1.565, 19.721], [2.601, 5.108, 22.03], [2.863, 1.707, 19.621], [8.121, 10.236, 17.943], [6.738, 5.514, 16.048], [2.605, 1.606, 22.028], [1.484, 6.857, 21.739], [8.121, 6.901, 18.101], [7.855, 1.604, 22.037], [5.612, 10.308, 17.939], [10.78, 10.046, 17.745], [6.832, 8.616, 18.29], [9.562, 6.83, 19.465], [6.74, 3.355, 21.745], [8.2, 5.017, 19.896], [2.604, 8.607, 22.027], [1.489, -0.144, 21.738], [1.166, 5.106, 23.554], [6.413, 5.106, 23.558], [2.955, 6.96, 17.943], [4.394, 3.376, 19.428], [10.518, 6.855, 23.131], [9.266, -0.152, 21.551], [5.364, 8.558, 19.694], [10.232, 1.594, 16.461], [5.466, 5.194, 19.658], [9.507, 10.275, 19.44], [4.012, 3.357, 21.548], [10.522, -0.148, 23.131], [9.226, 5.107, 23.505], [9.229, 1.607, 23.506], [1.59, 8.531, 18.291], [3.972, 5.11, 23.501], [5.114, 1.803, 15.966], [7.61, 1.88, 16.266], [7.853, 8.605, 22.035], [4.008, 6.864, 21.545], [1.487, 3.357, 21.739], [3.976, 1.607, 23.5], [5.265, 6.856, 23.13], [6.416, 1.604, 23.557], [4.254, 6.858, 19.462], [2.793, 10.23, 17.921], [9.226, 8.604, 23.508], [6.97, 5.137, 18.226], [6.808, 8.3, 16.151], [8.837, 9.892, 15.828], [2.805, 6.665, 15.071], [6.258, 1.302, 14.466], [10.928, 6.846, 17.885], [9.257, 0.548, 12.478], [11.352, 3.376, 18.037], [3.728, 2.846, 16.032], [2.478, 6.35, 13.395], [7.602, 0.284, 14.233], [1.959, 8.221, 15.332], [1.469, 2.887, 13.622], [5.583, 6.849, 17.77], [8.711, 3.803, 17.738], [3.501, 3.806, 17.58], [9.376, 3.668, 14.92], [6.647, 2.694, 13.754], [7.503, 4.773, 14.024], [9.08, 2.793, 16.288], [2.699, 1.529, 12.595], [3.588, 3.753, 14.692], [6.059, 3.33, 18.111]]}, "run_times": ["melt and quench of 2 cells with the learned potential PET-MAD, 64 runs (166 atoms): 2,355 to 5,177 s each on 4 vCPUs (AMD EPYC, Intel Xeon).", "r²SCAN relaxation, 128 runs (166 atoms): 123 to 894 s each on 16 vCPUs (AMD EPYC, Intel Xeon).", "HSE06 single point, 4 runs (166 atoms): 862 to 1,132 s each on 16 vCPUs (Intel Xeon)."]}